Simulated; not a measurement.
{"formula": "Pt5AgP", "space_group": "P4/mmm", "property": "optical response and colour of a metal", "method": {"name": "r²SCAN", "program": "dft", "known_error": "In our tests on 21 metals, its reflectance near 633 nm missed the measured one by 4 percentage points in the median, but by 19 to 28 in copper, TiN and AuAl₂, and in an earlier test by 38 in VN."}, "notes": ["The spectrum is that of independent particles, without local fields or spin–orbit coupling. The free electrons' damping isn't calculated, but taken as 0.1 eV. The transitions between bands are smeared by 0.1 eV, and their lifetimes, which would smooth peaks and dips, are left out.", "A reflectance is a flat surface's at normal incidence, and the colour is that of its mirror reflection in daylight. They and ε are means over polarisations. The film is free-standing and has that mean ε, and the sunlight is AM1.5G. The sphere is far smaller than the wavelength, and a value for a range is a mean over photon energy.", "The lowest plasmon is taken as the first energy at which ε₁ rises through zero with an ε₂ under 2, or under 5 if that zero is sharp. The strongest peak of energy loss can lie far higher. Over 8 eV ε₁ often grazes zero, so the plasmon can be many eV wide, and another zero could have counted. Its energy hasn't been tested against measurement."], "structure": {"cell": {"a": 3.92, "c": 7.067}, "sites": [["Pt", "1a", 0, 0, 0], ["Pt", "4i", 0, 0.5, 0.2978], ["Ag", "1c", 0.5, 0.5, 0], ["P", "1b", 0, 0, 0.5]], "relaxed_in": "r²SCAN", "starting_structure": "a calculated one from the Materials Project"}, "values": {"unscreened_plasma_energy_of_free_electrons_eV": 5.49, "least_unscreened_plasma_energy_over_polarisations_eV": 5.35, "polarisation_of_plasmon_and_onset": "none, as they are those of the mean ε", "lowest_plasmon_eV": 23.58, "interband_onset_eV": null, "reflectance_percent": {"450 nm": 56, "550 nm": 63, "633 nm": 66, "650 nm": 67}, "permittivity_at_633_nm": {"ε1": -11, "ε2": 26}, "interband_ε2": {"0.5 eV": 90, "0.75 eV": 44, "1 eV": 32, "1.25 eV": 26, "1.5 eV": 30, "2 eV": 24, "3 eV": 12, "5 eV": 6.4}, "plasmonic_quality_−ε1/ε2_at_633_nm": 0.44, "colour_CIELAB": {"L*": 84, "a*": 1, "b*": 7, "C*": 7}, "sunlight_absorbed_by_an_opaque_piece_percent": 34, "daylight_through_a_10_nm_film_percent": 21, "width_of_hyperbolic_range_eV": 0.0, "absorption_of_a_small_sphere_in_water_um2_per_um3": {"400 to 700 nm": 16, "700 to 1350 nm": 4.4}, "mean_interband_ε2_from_800_to_2500_nm": 39}, "ground_state": {"method": "r²SCAN", "program": "dft", "energy_above_hull_meV_per_atom": 22, "magnetic_order": "none"}, "notes_on_the_results": {"notes": ["The DFT code found the electrons' ground state again for the spectrum, with its own PAW datasets, at the structure that an earlier build had relaxed. The spectrum's ε₁ includes, at each photon energy, the part from the empty bands above those that are summed, and from the atoms' cores where their datasets allow that.", "The free electrons' plasma energy is 5.49 eV (5.6 across c and 5.3 along c). The mean ε₁ first rises through zero at 5.14 eV, but with an ε₂ of 6.5 that is too damped to count as a plasmon. The lowest zero that is sharp, or has little loss, is the plasmon at 23.58 eV.", "Up to 8 eV, the mean ε₂ of the transitions between bands has a local peak of 34 at 1.6 eV. It is already over 1 at 0.3 eV, the lowest energy that is looked at, so no onset is given. A clear window, in which it stays under 1 just above the plasmon, is looked for only where the plasmon lies under 5 eV.", "At 633 nm, depending on the polarisation, it reflects 69% across c and 62% along c, a contrast of 7 points.", "The absorption of a small sphere of it in water has no strong, clear peak between 0.5 and 5 eV, but rises to 67 μm² per μm³ by 5 eV. The sphere's plasmon needs ε₁ near −3.5 and a small ε₂.", "From 6.13 eV to 6.90 eV, ε₁ is negative for one polarisation and positive for another, and that is the widest of several such stretches. But to count as hyperbolic it has to be larger in size than ε₂ in both, and no such range is 0.05 eV wide. Within that stretch it comes nearest at 6.48 eV, where ε is −0.43 + 5.5i across c and 0.43 + 5.5i along c."]}, "run_times": {"this_property": ["r²SCAN single point with independent-particle optics (7 atoms, 512 k-points, 60 empty bands, k·p interpolation between the k-points): 41 s on 16 vCPUs (Intel Xeon)."]}}